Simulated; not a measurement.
{"formula": "FeCuAl2", "space_group": "Fm-3m", "property": "altermagnetism and spin splitting", "method": {"name": "r²SCAN", "program": "dft", "known_error": "Its classing of a given order agreed with a second analysis for all 137 antiferromagnets in our tests, so it is as sure as the calculated order and structure."}, "notes": ["The remaining notes are on the crystal's structure and ground state.", "r²SCAN puts the magnetic metals Cr, Fe and Co too low in energy beside many of their compounds, so one that has been made can seem unstable, most of all where that element is among its competing phases.", "r²SCAN can give a metal moments that are too large, or that the real one lacks, and can choose the wrong order."], "caution": "The crystal's structure or ground state is in some doubt; see the notes after the results.", "structure": {"cell": {"a": 5.86}, "sites": [["Fe", "4a", 0, 0, 0], ["Cu", "4b", 0.5, 0.5, 0.5], ["Al", "8c", 0.25, 0.25, 0.25]], "relaxed_in": "r²SCAN", "starting_structure": "a calculated one from the Alexandria database"}, "values": {"is_altermagnet": false, "largest_spin_moment_within_a_sphere_μB": 1.85}, "ground_state": {"method": "r²SCAN", "program": "dft", "energy_above_hull_meV_per_atom": 24, "magnetic_order": "antiferromagnetic"}, "notes_on_the_results": {"notes": ["In the calculated order, spins are opposed in 2/3 of the Fe–Fe pairs at 4.14 Å and in none at 5.86 Å. The real crystal's pattern can be another.", "It isn't an altermagnet, since a translation takes one spin's atoms to the other's, which makes the two spins' bands the same at every k-point. None of the orders that were searched is one.", "The remaining notes are on the crystal's structure and ground state.", "The crystal lies 24 meV per atom above another structure of this formula, one from Alexandria in space group P4/mmm.", "In its magnetic order, a distortion strains the crystal by up to 0.4%, which is averaged out in the structure that is given."]}}